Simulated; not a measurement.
{"formula": "V2Ni3Rh4", "space_group": "C2/m", "property": "electric field gradients and quadrupole couplings", "method": {"name": "r²SCAN", "program": "our DFT code", "known_error": "In our tests on 74 crystals, none a known magnet or with a U, 83 quadrupole couplings lay typically 10% from the measured ones, but small ones can be far off, and in four salts with nearly degenerate d orbitals Fe's Mössbauer splittings were mostly 1.6 to 3 times too large."}, "notes": ["The gradients are for atoms at rest. Vzz is the tensor's principal value of largest size. A coupling is the size of eQVzz/h, for the isotope's tabulated quadrupole moment Q (Stone, IAEA, INDC(NDS)-0833, 2021). A site's number counts its element's sites in the structure's order.", "The gradients are those of the magnetic state, whose order, uneven filling of the orbitals or slight distortion can give a site a gradient or an asymmetry that the structure's symmetry forbids. Where it makes a site's atoms differ, the largest is given. An NQR line leaves out the hyperfine field of that order, which would split it."], "caution": "Some of these results are doubtful; see the notes after them.", "values": {"sites": {"V": {"Vzz_1e21_V_per_m2": 1.07, "asymmetry": 0.8, "Vzz_axis": "at 33° to its shortest bond (to Ni)", "isotope": "51V", "quadrupole_coupling_size_MHz": 1.34, "highest_NQR_line_MHz": 0.268}, "Ni1": {"Vzz_1e21_V_per_m2": -1.26, "asymmetry": 0.76, "isotope": "61Ni", "quadrupole_coupling_size_MHz": 4.95, "highest_NQR_line_MHz": 2.7}, "Ni2": {"Vzz_1e21_V_per_m2": 0.3, "asymmetry": 0.95, "isotope": "61Ni", "quadrupole_coupling_size_MHz": 1.17, "highest_NQR_line_MHz": 0.666}, "Rh1": {"Vzz_1e21_V_per_m2": -2.94, "asymmetry": 0.65}, "Rh2": {"Vzz_1e21_V_per_m2": 4.1, "asymmetry": 0.01}}}, "structure": {"cell": {"a": 8.03, "b": 3.747, "c": 7.765, "beta": 105.23}, "sites": [["V", "4i", 0.3304, 0, 0.7814], ["Ni", "2a", 0, 0, 0], ["Ni", "4i", 0.3348, 0, 0.4539], ["Rh", "4i", 0.0068, 0, 0.3363], ["Rh", "4i", 0.3357, 0, 0.1135]], "relaxed_in": "r²SCAN", "starting_structure": "a calculated one from the Alexandria database"}, "ground_state": {"method": "r²SCAN", "program": "our DFT code", "energy_above_hull_meV_per_atom": 59, "magnetic_order": "ferrimagnetic"}, "notes_on_the_results": {"notes": ["By Löwdin's projections, V's d orbitals hold 3.82 electrons, and dxy + dx²−y² − (dxz + dyz)/2 − dz² is +0.01, with z along the axis of Vzz. These counts move charge from anions to cations, so they compare only between sites with like neighbours, and to about 0.03 electron. A positive imbalance makes Vzz more positive, but uneven p orbitals, which aren't counted, often outweigh it.", "The gradient at Ni1 and Ni2 is less sure than the known error says. In our repeats of gradients over 0.3 × 10²¹ V/m² that passed our other checks, our DFT code's and VASP's sizes differed by over a quarter at 17 of 48 sites of Ni and 12 of 44 of Ir, against 4% of all others.", "At Ni1, Ni2, Rh1 and Rh2, a coarser mesh of k-points may change the gradient by up to a quarter, or by 0.04 × 10²¹ V/m² where it is small.", "Where the asymmetry is near 1, Vzz's sign and axis say little.", "The remaining notes are on the crystal's structure and ground state.", "DFT often gives a metal weak moments that the real one lacks, so this one's may not be real."]}, "run_times": {"this_property": ["Our DFT code, r²SCAN single point with electric field gradients, 2 runs (9 atoms, spin-polarised): 2.3 min (1,944 k-points) and 3.8 min (3,888 k-points) on 16 vCPUs (AMD EPYC).", "Our DFT code, r²SCAN single point (9 atoms, 768 k-points, spin-polarised): 90 s on 16 vCPUs (Intel Xeon).", "Together these used 2.0 vCPU-hours."]}}